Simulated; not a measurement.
{"formula": "NbVB4", "space_group": "Immm", "property": "electric field gradients and quadrupole couplings", "method": {"name": "r²SCAN", "program": "dft", "known_error": "In our tests on 74 crystals, none a known magnet or with a U, 83 quadrupole couplings lay typically 10% from the measured ones, but small ones can be far off, and in four salts with nearly degenerate d orbitals Fe's Mössbauer splittings were mostly 1.6 to 3 times too large."}, "notes": ["The gradients are for atoms at rest. Vzz is the tensor's principal value of largest size. A coupling is the size of eQVzz/h, for the isotope's tabulated quadrupole moment Q (Stone, IAEA, INDC(NDS)-0833, 2021).", "The gradients are those of the magnetic state, whose order, uneven filling of the orbitals or slight distortion can give a site a gradient or an asymmetry that the structure's symmetry forbids. Where it makes a site's atoms differ, the largest is given. An NQR line leaves out the hyperfine field of that order, which would split it.", "The remaining notes are on the crystal's structure and ground state.", "r²SCAN can give a metal moments that are too large, or that the real one lacks, and can choose the wrong order."], "caution": "Some of these results are doubtful; see the notes after them.", "structure": {"cell": {"a": 3.047, "b": 5.277, "c": 6.432}, "sites": [["Nb", "2a", 0, 0, 0], ["V", "2c", 0.5, 0.5, 0], ["B", "8l", 0, 0.3335, 0.2471]], "relaxed_in": "r²SCAN", "starting_structure": "a calculated one from the Alexandria database"}, "values": {"sites": {"Nb": {"Vzz_1e21_V_per_m2": 3.39, "asymmetry": 0.14, "isotope": "93Nb", "quadrupole_coupling_size_MHz": 26.2, "highest_NQR_line_MHz": 4.37}, "V": {"Vzz_1e21_V_per_m2": 1.88, "asymmetry": 0.45, "isotope": "51V", "quadrupole_coupling_size_MHz": 2.37, "highest_NQR_line_MHz": 0.497}, "B": {"Vzz_1e21_V_per_m2": 0.3, "asymmetry": 0.28, "Vzz_axis": "at 66° to its shortest bond (to B)", "isotope": "11B", "quadrupole_coupling_size_MHz": 0.29, "highest_NQR_line_MHz": 0.147}}}, "ground_state": {"method": "r²SCAN", "program": "dft", "energy_above_hull_meV_per_atom": 36, "magnetic_order": "antiferromagnetic"}, "notes_on_the_results": {"notes": ["By Löwdin's projections, B's p orbital along the axis of Vzz holds 0.90 electrons, and the two across it 0.87 each on average. These counts move charge from anions to cations, so they compare only between sites with like neighbours, and to about 0.03 electron. In our tests an imbalance of under 0.2 electron followed the gradient poorly.", "At Nb and V, a coarser mesh of k-points may change the gradient by up to a quarter, or by 0.04 × 10²¹ V/m² where it is small.", "The remaining notes are on the crystal's structure and ground state.", "Another structure of this formula, one from the Materials Project in space group P6/mmm, lies 21 meV per atom below the crystal."]}, "run_times": {"this_property": ["r²SCAN single point with electric field gradients, 2 runs (12 atoms, spin-polarised): 52 s (864 k-points) and 80 s (1,944 k-points) on 16 vCPUs (AMD EPYC).", "r²SCAN single point (12 atoms, 1,024 k-points, spin-polarised): 48 s on 16 vCPUs (AMD EPYC).", "Together these used 48 vCPU-minutes."]}}